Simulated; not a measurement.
{"formula": "CaNi4Cu", "space_group": "F-43m", "property": "plasma frequency and Fermi velocity", "method": {"name": "r²SCAN", "program": "The DFT code and BoltzTraP2 26.3.1", "known_error": "In our tests on 28 metals, its plasma frequencies missed the measured ones by 13% in the median and were mostly too high, most of all in the magnets Fe and FeSn, at 1.7 and 2.6 times the measured."}, "notes": ["BoltzTraP2 interpolated the bands from 104 irreducible k-points. The sums over the Fermi surface are at 300 K, without spin–orbit coupling. The plasma frequency is Drude's, unscreened. All electrons are taken to have one mean free path λ, which isn't calculated. Correlations that make electrons heavier are left out.", "These are the figures of the magnetic order that is given, and can change much with that order.", "The remaining notes are on the crystal's structure and ground state.", "r²SCAN can give a metal moments that are too large, or that the real one lacks, and can choose the wrong order."], "structure": {"cell": {"a": 6.817}, "sites": [["Ca", "4a", 0, 0, 0], ["Ni", "16e", 0.6242, 0.6242, 0.6242], ["Cu", "4c", 0.25, 0.25, 0.25]], "relaxed_in": "r²SCAN", "starting_structure": "a calculated one from the Alexandria database"}, "values": {"plasma_frequency_eV": 3.59, "rms_fermi_velocity_1e5_m_per_s": 3.06, "resistivity_times_mean_free_path_1e-16_ohm_m2": 12.8, "spin_polarisation_of_current_percent": -4}, "ground_state": {"method": "r²SCAN", "program": "dft", "energy_above_hull_meV_per_atom": 120, "magnetic_order": "ferromagnetic"}, "notes_on_the_results": {"notes": ["The mean plasma frequency is 2.49 eV for the majority spin and 2.59 eV for the minority spin, which add in squares. In these sums the two spins have 0.23 and 0.47 states per eV and atom, with root-mean-square velocities of 3.71 and 2.69 × 10⁵ m/s. With one relaxation time, the current's spin polarisation is 4%, in favour of the minority spin.", "The remaining notes are on the crystal's structure and ground state.", "The crystal lies 120 meV per atom above another structure of this formula, one built by analogy with a form of LaNi₄Cu, in space group P-6m2."]}, "run_times": {"this_property": ["r²SCAN single point with band energies, 2 runs (6 atoms, 10×10×10 k-mesh, spin-polarised): 27 s (bands at 45 k-points) and 36 s (bands at 104 k-points) on 4 vCPUs (Intel Xeon).", "r²SCAN single point with band energies (6 atoms, 10×10×10 k-mesh, bands at 320 k-points, spin-polarised): 10 s on 16 vCPUs (AMD EPYC).", "BoltzTraP2, band interpolation and Boltzmann transport, 2 runs (6 atoms, 16 bands): 20 s (104 irreducible k-points) and 23 s (45 irreducible k-points) on 4 vCPUs (Intel Xeon).", "Together these used 9.7 vCPU-minutes."]}}